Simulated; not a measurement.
{"material": "CaGe₂ on AlGaN₂(0001)", "family": "contacts to nitride semiconductors", "design": {"semiconductor": "AlGaN2", "face": "(0001)", "contact": "CaGe2"}, "name": "CaGe₂ on AlGaN₂(0001)", "semiconductor": "AlGaN2", "semiconductor_face": "(0001)", "contact": "CaGe2", "contact_structure": "CaSi₂ type", "contact_space_group": "R-3m", "spin": "none, so any magnetic order is left out", "terminating_element": null, "segregated_element": null, "method": "Periodic cells of alternating semiconductor and contact, each with two interfaces and its own orientation of the contact, which takes the strain. The learned potential PET-MAD chose each cell's endings and arrangement. Our DFT code then relaxed all but the semiconductor's middle in r²SCAN (PAW, 480 eV). A barrier joins r²SCAN's Fermi level to the bulk's HSE06 band edges through the electrostatic potential in that middle, with spin–orbit coupling in the valence edge. It is the named face's, and the interface energy is the mean of that face's and the opposite one's. The interface energy is against the bulk semiconductor and the strained contact, whose strain energy is the learned potential's, at the chemical potentials given, which are in the middle of any range that is left free, and against the pure element for any added atoms. That with no reservoir has each cell at the potentials that favour it least, of those that the two crystals allow with the difference between the two mixed elements held as given. A relaxation has settled once its forces are under 0.12 eV/Å and the next step promises under 0.03 eV, or once they are under 0.35 eV/Å and two steps have gained under 0.03 eV.", "check_against_measurements": {"summary": "This method failed its comparison with measurements on such contacts. Against published electron barriers of 13 contacts on GaN and AlN, it was 1.16 eV off (root mean square), though studies of n-type and p-type layers differ by more than that among themselves. Within one study, the difference between two contacts was 1.00 eV off, which is worse than the 0.42 eV of predicting none. AlGaN₂, BN, most compounds and interface energies are unchecked. That comparison came before the search was made to favour stoichiometric faces, and a rerun of most of its cases was still worse than predicting none. The calculated gaps of GaN and AlN are 3.15 and 5.61 eV, against a measured 3.43 (Liu et al., MRS Proceedings) and 6.02 (Physical Review B 82, 075208, 2010). So these values are this method's, and aren't known to be a real contact's.", "properties": {}}, "notes": ["across this face the ordered alloy is a stack of pure planes, and each face is tried with only three of its four endings, so which parent compound's layer the contact meets, and a surplus of up to a plane, needn't be a preference", "on this polar face the barrier is rough, as the potential's slope in the semiconductor's middle is followed in a straight line to the face", "every interface is clean and at 0 K; the search lets the outer 3 to 4 Å of each crystal mix, which for a reactive metal can take up most or all of the contact, as that may be only 11 Å thick", "the search is short and can miss the lowest arrangement, and the barriers have no image lowering or band bending", "the k-mesh is shifted to leave out the zone's centre, so states at a band's very edge aren't sampled; a negative barrier means that the Fermi level lies in the band, and its size is rough", "VASP supplied the band edges' small steps from the k-mesh to the true extrema, and the spin–orbit shift", "the two mixed elements' chemical potentials differ as the energies of formation of AlN and GaN do, or as nearly as the contact allows", "in choosing the cells, any more or less N than a stoichiometric face has was priced at whichever end of the semiconductor's range of chemical potentials favours it least", "AlGaN₂ is an ordered crystal, which stands for the alloy with equal parts", "the search could add or remove outer atoms, so the element that meets the contact needn't be the one that usually ends this face"], "electron_barrier_eV": 1.67, "hole_barrier_eV": 2.51, "hse06_band_gap_eV": 4.18, "interface_energy_J_per_m2": 1.05, "interface_energy_with_no_reservoir_J_per_m2": 1.73, "values_are": "means over the cells", "cells_without_a_result": 0, "barrier_standard_error_eV": 0.25, "barrier_standard_error_is": "from these cells' scatter", "chemical_potentials_against_the_elements_eV": {"Al": -2.6, "Ga": -0.65, "N": -0.65, "Ca": -0.83, "Ge": -0.42}, "cells": [{"contact_face": "(0001)", "contact_strains_percent": [4.0, 4.0], "area_angstrom2": 60.0, "formula": "Al28Ca21Ga34Ge32N63", "electron_barrier_eV": 1.42, "hole_barrier_eV": 2.76, "interface_energy_J_per_m2": 1.05, "rough_electron_barrier_at_the_opposite_face_eV": 0.59, "k_mesh": [4, 4, 1], "largest_force_eV_per_angstrom": 0.038, "relaxation_settled": true, "thickest_mixed_layer_angstrom": 0.0, "contact_atoms": 53, "contact_atoms_over_3.6_angstrom_from_the_semiconductors": 44, "structure_from_the_learned_potential": {"lattice_angstrom": [[-1.573, 8.172, 0.0], [-6.291, -5.448, 0.0], [-0.818, -4.309, 45.411]], "species": ["Ge", "Ge", "Ge", "Ge", "Ge", "Ge", "Ge", "Ge", "Ca", "Ca", "Ca", "Ca", "Ca", "N", "N", "N", "N", "N", "N", "N", "Ga", "Ga", "Ga", "Ga", "Ga", "Ga", "Ga", "N", "N", "N", "N", "N", "N", "N", "Al", "Al", "Al", "Al", "Al", "Al", "Al", "N", "N", "N", "N", "N", "N", "N", "Ga", "Ga", "Ga", "Ga", "Ga", "Ga", "Ga", "N", "N", "N", "N", "N", "N", "N", "Al", "Al", "Al", "Al", "Al", "Al", "Al", "N", "N", "N", "N", "N", "N", "N", "Ga", "Ga", "Ga", "Ga", "Ga", "Ga", "Ga", "N", "N", "N", "N", "N", "N", "N", "Al", "Al", "Al", "Al", "Al", "Al", "Al", "N", "N", "N", "N", "N", "N", "N", "Ga", "Ga", "Ga", "Ga", "Ga", "Ga", "Ga", "Al", "Al", "Al", "Al", "N", "N", "N", "N", "N", "N", "N", "Al", "Al", "Al", "Ga", "Ga", "N", "N", "Ga", "Ga", "Ga", "N", "Ga", "N", "N", "N", "N", "Ca", "Ca", "Ca", "Ca", "Ge", "Ge", "Ge", "Ge", "Ge", "Ge", "Ge", "Ge", "Ca", "Ca", "Ca", "Ca", "Ge", "Ge", "Ge", "Ge", "Ge", "Ge", "Ge", "Ge", "Ca", "Ca", "Ca", "Ca", "Ge", "Ge", "Ge", "Ge", "Ge", "Ge", "Ge", "Ge", "Ca", "Ca", "Ca", "Ca"], "cartesian_positions_angstrom": [[-6.284, -1.818, -15.456], [-3.888, 5.017, -15.388], [-7.113, 2.287, -15.384], [-3.138, 0.863, -15.382], [-4.716, 2.725, -14.486], [-1.494, 5.432, -14.298], [-3.974, -1.425, -14.298], [-0.81, 1.431, -14.298], [-1.568, -0.911, -12.476], [-4.598, 0.788, -12.24], [-3.103, 3.792, -12.236], [-6.45, 3.585, -12.235], [-6.29, -1.819, -12.202], [-4.719, 2.722, -10.683], [-6.214, -0.028, -10.604], [-4.782, -2.779, -10.603], [-1.59, 2.804, -10.602], [-3.108, -0.008, -10.592], [-3.16, 5.484, -10.592], [-1.6, 8.14, -10.592], [-6.308, 1.78, -9.87], [-3.108, 1.819, -9.87], [-4.741, 4.571, -9.87], [-4.658, -0.961, -9.835], [-1.558, 4.62, -9.835], [-6.368, -3.66, -9.834], [-1.574, -0.909, -9.764], [-6.287, 1.813, -7.926], [-4.722, 4.538, -7.926], [-3.144, 1.82, -7.926], [-4.705, -0.92, -7.901], [-6.307, -3.638, -7.901], [-1.568, 4.556, -7.901], [-1.572, -0.908, -7.858], [-4.718, 2.724, -7.33], [-4.723, -2.734, -7.313], [-6.28, -0.0, -7.313], [-1.578, 2.733, -7.314], [-3.148, 0.008, -7.299], [-7.854, 2.722, -7.3], [-3.15, 5.441, -7.3], [-4.72, -2.726, -5.436], [-6.289, 0.001, -5.436], [-3.148, 0.006, -5.426], [-4.719, 2.724, -5.446], [0.004, -0.001, -5.427], [-1.576, 2.727, -5.436], [-3.15, 5.445, -5.427], [-6.294, -3.631, -4.753], [-1.572, 4.542, -4.753], [-4.718, -0.909, -4.753], [-6.287, 1.816, -4.752], [-1.573, -0.907, -4.753], [-3.148, 1.821, -4.752], [-4.722, 4.537, -4.752], [-6.291, -3.632, -2.798], [-1.573, 4.54, -2.798], [-4.718, -0.908, -2.798], [-6.291, 1.816, -2.798], [-1.573, -0.908, -2.798], [-3.145, 1.816, -2.798], [-4.718, 4.54, -2.798], [-4.718, -2.724, -2.226], [-6.291, 0.0, -2.226], [-3.145, 0.0, -2.226], [-4.718, 2.724, -2.226], [0.0, 0.0, -2.226], [-1.573, 2.724, -2.226], [-3.145, 5.448, -2.226], [-4.718, -2.724, -0.334], [-6.291, 0.0, -0.334], [-3.145, 0.0, -0.334], [-4.718, 2.724, -0.334], [0.0, 0.0, -0.334], [-1.573, 2.724, -0.334], [-3.145, 5.448, -0.334], [-6.291, -3.632, 0.334], [-1.573, 4.54, 0.334], [-4.718, -0.908, 0.334], [-6.291, 1.816, 0.334], [-1.573, -0.908, 0.334], [-3.145, 1.816, 0.334], [-4.718, 4.54, 0.334], [-6.291, -3.632, 2.3], [-1.573, 4.54, 2.3], [-4.718, -0.908, 2.3], [-6.291, 1.816, 2.3], [-1.573, -0.908, 2.3], [-3.145, 1.816, 2.3], [-4.718, 4.54, 2.3], [-4.718, -2.724, 2.872], [-6.291, 0.0, 2.872], [-3.145, 0.0, 2.872], [-4.718, 2.724, 2.872], [0.0, 0.0, 2.872], [-1.573, 2.724, 2.872], [-3.145, 5.448, 2.872], [-4.72, -2.726, 4.77], [-6.293, -0.002, 4.77], [-3.145, -0.001, 4.77], [-4.721, 2.725, 4.77], [-0.003, 0.001, 4.772], [-1.571, 2.724, 4.772], [-3.146, 5.448, 4.804], [-6.29, -3.633, 5.428], [-1.56, 4.531, 5.425], [-4.718, -0.91, 5.414], [-6.295, 1.814, 5.414], [-1.572, -0.892, 5.425], [-3.146, 1.818, 5.412], [-4.734, 4.534, 5.423], [-3.147, 5.445, 7.846], [-3.189, 0.019, 7.948], [-4.717, 2.677, 7.944], [-6.252, 0.025, 7.957], [-6.289, -3.635, 7.388], [-4.723, -0.904, 7.372], [-6.286, 1.813, 7.371], [-3.148, 1.809, 7.37], [-4.737, 4.529, 7.433], [-1.572, -0.889, 7.439], [-1.555, 4.528, 7.439], [-4.766, -2.693, 7.992], [-6.237, -5.424, 7.993], [-1.574, 2.664, 7.984], [-1.582, -0.865, 10.088], [-4.758, 4.508, 10.103], [-4.698, -2.662, 9.873], [-1.529, 8.113, 9.875], [-3.151, 1.834, 10.693], [-6.302, 1.805, 10.75], [-1.537, 4.52, 10.092], [-1.631, 2.709, 9.865], [-4.706, -0.919, 10.75], [-4.737, 2.665, 9.862], [-3.193, 0.036, 9.871], [-6.239, 0.012, 9.883], [-3.15, 5.446, 9.83], [-6.287, -3.635, 11.219], [-4.056, 2.846, 13.548], [-3.284, -0.963, 13.577], [-6.851, 0.312, 13.486], [-2.318, 1.185, 15.303], [-5.573, -1.669, 15.268], [-6.368, 2.567, 15.318], [-3.141, 5.258, 15.188], [-4.75, 0.68, 16.228], [-0.821, -0.665, 16.276], [-1.612, 3.442, 16.275], [-3.925, -3.376, 16.257], [-3.184, -1.106, 18.132], [-6.307, -3.836, 18.128], [-3.969, 2.939, 18.124], [-7.087, 0.252, 18.129], [-6.317, 2.513, 20.161], [-3.171, 5.233, 20.147], [-5.53, -1.577, 20.159], [-2.38, 1.149, 20.157], [-3.17, -1.125, 21.256], [-6.318, -3.846, 21.26], [-3.957, 2.966, 21.254], [-7.108, 0.239, 21.255], [-6.317, 2.508, 23.28], [-3.172, 5.228, 23.278], [-5.532, -1.578, 23.278], [-2.391, 1.144, 23.279], [-4.748, 0.686, 25.143], [-1.594, 3.408, 25.142], [-3.957, -3.393, 25.142], [-0.812, -0.674, 25.137], [-3.162, -1.122, 26.14], [-6.312, -3.862, 26.14], [-3.956, 2.958, 26.127], [-7.111, 0.236, 26.14], [-3.192, 5.209, 27.983], [-6.291, 2.492, 27.983], [-2.387, 1.164, 27.983], [-5.53, -1.586, 27.938]]}, "structure_relaxed_in_r2scan": {"lattice_angstrom": [[-1.573, 8.172, 0.0], [-6.291, -5.448, 0.0], [-0.825, -4.31, 45.435]], "species": ["Ge", "Ge", "Ge", "Ge", "Ge", "Ge", "Ge", "Ge", "Ca", "Ca", "Ca", "Ca", "Ca", "N", "N", "N", "N", "N", "N", "N", "Ga", "Ga", "Ga", "Ga", "Ga", "Ga", "Ga", "N", "N", "N", "N", "N", "N", "N", "Al", "Al", "Al", "Al", "Al", "Al", "Al", "N", "N", "N", "N", "N", "N", "N", "Ga", "Ga", "Ga", "Ga", "Ga", "Ga", "Ga", "N", "N", "N", "N", "N", "N", "N", "Al", "Al", "Al", "Al", "Al", "Al", "Al", "N", "N", "N", "N", "N", "N", "N", "Ga", "Ga", "Ga", "Ga", "Ga", "Ga", "Ga", "N", "N", "N", "N", "N", "N", "N", "Al", "Al", "Al", "Al", "Al", "Al", "Al", "N", "N", "N", "N", "N", "N", "N", "Ga", "Ga", "Ga", "Ga", "Ga", "Ga", "Ga", "Al", "Al", "Al", "Al", "N", "N", "N", "N", "N", "N", "N", "Al", "Al", "Al", "Ga", "Ga", "N", "N", "Ga", "Ga", "Ga", "N", "Ga", "N", "N", "N", "N", "Ca", "Ca", "Ca", "Ca", "Ge", "Ge", "Ge", "Ge", "Ge", "Ge", "Ge", "Ge", "Ca", "Ca", "Ca", "Ca", "Ge", "Ge", "Ge", "Ge", "Ge", "Ge", "Ge", "Ge", "Ca", "Ca", "Ca", "Ca", "Ge", "Ge", "Ge", "Ge", "Ge", "Ge", "Ge", "Ge", "Ca", "Ca", "Ca", "Ca"], "cartesian_positions_angstrom": [[-6.271, -1.783, -15.462], [-3.864, 5.073, -15.346], [-7.113, 2.316, -15.374], [-3.128, 0.873, -15.349], [-4.719, 2.726, -14.5], [-1.451, 5.429, -14.288], [-4.004, -1.47, -14.281], [-0.817, 1.456, -14.29], [-1.576, -0.913, -12.53], [-4.605, 0.792, -12.276], [-3.105, 3.791, -12.277], [-6.449, 3.588, -12.273], [-6.291, -1.814, -12.224], [-4.719, 2.723, -10.648], [-6.208, -0.028, -10.571], [-4.783, -2.782, -10.572], [-1.591, 2.808, -10.575], [-3.109, -0.0, -10.572], [-3.165, 5.479, -10.57], [-1.59, 8.139, -10.57], [-6.302, 1.782, -9.87], [-3.112, 1.822, -9.872], [-4.741, 4.566, -9.871], [-4.655, -0.961, -9.841], [-1.56, 4.62, -9.842], [-6.368, -3.661, -9.842], [-1.573, -0.908, -9.783], [-6.286, 1.813, -7.905], [-4.722, 4.536, -7.905], [-3.146, 1.82, -7.906], [-4.705, -0.921, -7.884], [-6.308, -3.638, -7.885], [-1.57, 4.557, -7.885], [-1.573, -0.909, -7.853], [-4.718, 2.723, -7.329], [-4.724, -2.734, -7.318], [-6.28, -0.001, -7.318], [-1.579, 2.733, -7.318], [-3.147, 0.006, -7.306], [-7.857, 2.721, -7.306], [-3.151, 5.443, -7.306], [-4.72, -2.728, -5.426], [-6.287, -0.0, -5.426], [-3.146, 0.004, -5.419], [-4.718, 2.724, -5.433], [0.004, -0.002, -5.419], [-1.575, 2.727, -5.426], [-3.149, 5.445, -5.419], [-6.293, -3.632, -4.757], [-1.571, 4.542, -4.757], [-4.717, -0.911, -4.757], [-6.287, 1.814, -4.756], [-1.573, -0.908, -4.757], [-3.147, 1.82, -4.756], [-4.721, 4.536, -4.756], [-6.291, -3.632, -2.798], [-1.573, 4.54, -2.798], [-4.718, -0.908, -2.798], [-6.291, 1.816, -2.798], [-1.573, -0.908, -2.798], [-3.145, 1.816, -2.798], [-4.718, 4.54, -2.798], [-4.718, -2.724, -2.226], [-6.291, 0.0, -2.226], [-3.145, 0.0, -2.226], [-4.718, 2.724, -2.226], [0.0, 0.0, -2.226], [-1.573, 2.724, -2.226], [-3.145, 5.448, -2.226], [-4.718, -2.724, -0.334], [-6.291, 0.0, -0.334], [-3.145, 0.0, -0.334], [-4.718, 2.724, -0.334], [0.0, 0.0, -0.334], [-1.573, 2.724, -0.334], [-3.145, 5.448, -0.334], [-6.291, -3.632, 0.334], [-1.573, 4.54, 0.334], [-4.718, -0.908, 0.334], [-6.291, 1.816, 0.334], [-1.573, -0.908, 0.334], [-3.145, 1.816, 0.334], [-4.718, 4.54, 0.334], [-6.291, -3.632, 2.3], [-1.573, 4.54, 2.3], [-4.718, -0.908, 2.3], [-6.291, 1.816, 2.3], [-1.573, -0.908, 2.3], [-3.145, 1.816, 2.3], [-4.718, 4.54, 2.3], [-4.718, -2.724, 2.872], [-6.291, 0.0, 2.872], [-3.145, 0.0, 2.872], [-4.718, 2.724, 2.872], [0.0, 0.0, 2.872], [-1.573, 2.724, 2.872], [-3.145, 5.448, 2.872], [-4.717, -2.726, 4.76], [-6.292, -0.002, 4.759], [-3.144, -0.003, 4.758], [-4.718, 2.725, 4.758], [-0.0, -0.001, 4.76], [-1.571, 2.723, 4.761], [-3.145, 5.446, 4.782], [-6.289, -3.634, 5.435], [-1.562, 4.532, 5.435], [-4.719, -0.91, 5.424], [-6.29, 1.815, 5.424], [-1.571, -0.897, 5.435], [-3.146, 1.814, 5.422], [-4.73, 4.534, 5.436], [-3.147, 5.447, 7.878], [-3.183, 0.008, 7.974], [-4.709, 2.68, 7.975], [-6.26, 0.024, 7.976], [-6.288, -3.636, 7.377], [-4.727, -0.903, 7.369], [-6.278, 1.814, 7.368], [-3.149, 1.8, 7.366], [-4.734, 4.53, 7.416], [-1.569, -0.893, 7.414], [-1.56, 4.528, 7.415], [-4.764, -2.695, 8.01], [-6.238, -5.428, 8.006], [-1.576, 2.663, 7.997], [-1.565, -0.862, 10.146], [-4.761, 4.514, 10.143], [-4.697, -2.66, 9.874], [-1.52, 8.118, 9.866], [-3.135, 1.801, 10.771], [-6.28, 1.816, 10.788], [-1.539, 4.503, 10.125], [-1.633, 2.699, 9.855], [-4.728, -0.896, 10.781], [-4.716, 2.678, 9.87], [-3.181, 0.012, 9.867], [-6.26, 0.016, 9.874], [-3.147, 5.445, 9.834], [-6.295, -3.639, 11.209], [-4.093, 2.77, 13.488], [-3.299, -0.9, 13.514], [-6.817, 0.318, 13.448], [-2.293, 1.196, 15.26], [-5.575, -1.683, 15.23], [-6.392, 2.59, 15.284], [-3.164, 5.237, 15.045], [-4.752, 0.694, 16.226], [-0.843, -0.702, 16.226], [-1.622, 3.472, 16.233], [-3.919, -3.362, 16.231], [-3.193, -1.106, 18.112], [-6.325, -3.85, 18.091], [-3.974, 2.948, 18.1], [-7.092, 0.248, 18.11], [-6.323, 2.533, 20.148], [-3.173, 5.246, 20.147], [-5.538, -1.577, 20.154], [-2.377, 1.166, 20.146], [-3.173, -1.112, 21.243], [-6.321, -3.84, 21.256], [-3.959, 2.975, 21.244], [-7.106, 0.251, 21.244], [-6.314, 2.521, 23.276], [-3.172, 5.244, 23.28], [-5.532, -1.565, 23.28], [-2.39, 1.161, 23.276], [-4.755, 0.686, 25.15], [-1.6, 3.41, 25.151], [-3.964, -3.395, 25.15], [-0.817, -0.671, 25.155], [-3.164, -1.1, 26.158], [-6.309, -3.835, 26.158], [-3.957, 2.979, 26.13], [-7.112, 0.256, 26.159], [-3.197, 5.225, 27.988], [-6.285, 2.506, 27.995], [-2.393, 1.188, 27.991], [-5.528, -1.563, 27.942]]}}, {"contact_face": "(0001)", "contact_strains_percent": [4.0, 4.0], "area_angstrom2": 60.0, "formula": "Al28Ca21Ga34Ge32N64", "electron_barrier_eV": 1.92, "hole_barrier_eV": 2.26, "interface_energy_J_per_m2": 1.04, "rough_electron_barrier_at_the_opposite_face_eV": 0.45, "k_mesh": [4, 4, 1], "largest_force_eV_per_angstrom": 0.085, "relaxation_settled": true, "thickest_mixed_layer_angstrom": 1.2, "contact_atoms": 53, "contact_atoms_over_3.6_angstrom_from_the_semiconductors": 43, "structure_from_the_learned_potential": {"lattice_angstrom": [[-1.573, 8.172, 0.0], [-6.291, -5.448, 0.0], [-1.649, 0.835, 44.851]], "species": ["Ge", "Ge", "Ge", "Ge", "Ge", "Ge", "Ge", "Ge", "Ca", "Ca", "Ca", "Ca", "Ca", "N", "N", "N", "N", "N", "N", "N", "Ga", "Ga", "Ga", "Ga", "Ga", "Ga", "Ga", "N", "N", "N", "N", "N", "N", "N", "Al", "Al", "Al", "Al", "Al", "Al", "Al", "N", "N", "N", "N", "N", "N", "N", "Ga", "Ga", "Ga", "Ga", "Ga", "Ga", "Ga", "N", "N", "N", "N", "N", "N", "N", "Al", "Al", "Al", "Al", "Al", "Al", "Al", "N", "N", "N", "N", "N", "N", "N", "Ga", "Ga", "Ga", "Ga", "Ga", "Ga", "Ga", "N", "N", "N", "N", "N", "N", "N", "Al", "Al", "Al", "Al", "Al", "Al", "Al", "N", "N", "N", "N", "N", "N", "N", "Ga", "Ga", "Ga", "Ga", "Ga", "Ga", "Ga", "Al", "Al", "Al", "N", "N", "N", "N", "N", "N", "N", "Al", "Al", "Al", "Al", "N", "Ga", "Ga", "Ga", "N", "N", "Ga", "Ga", "N", "N", "N", "Ga", "N", "Ca", "N", "Ca", "Ca", "Ca", "Ge", "Ge", "Ge", "Ge", "Ge", "Ge", "Ge", "Ge", "Ca", "Ca", "Ca", "Ca", "Ge", "Ge", "Ge", "Ge", "Ge", "Ge", "Ge", "Ge", "Ca", "Ca", "Ca", "Ca", "Ge", "Ge", "Ge", "Ge", "Ge", "Ge", "Ge", "Ge", "Ca", "Ca", "Ca", "Ca"], "cartesian_positions_angstrom": [[-3.145, 1.816, -15.477], [-7.065, 3.133, -15.452], [-3.902, 5.933, -15.452], [-6.336, -0.898, -15.449], [-4.719, -2.726, -14.515], [-5.483, 1.32, -14.34], [-1.546, 0.036, -14.341], [-2.405, 4.09, -14.338], [-3.142, 1.812, -12.372], [-1.572, 6.354, -12.314], [-3.091, -1.672, -12.235], [-6.19, 3.509, -12.234], [-6.443, -1.845, -12.233], [-4.72, -2.726, -10.687], [-6.358, -0.05, -10.623], [-7.79, 2.69, -10.623], [-3.157, 5.528, -10.622], [-4.681, 2.714, -10.579], [-3.159, 0.037, -10.579], [-1.602, 2.693, -10.579], [-4.743, -0.875, -9.873], [-4.678, 4.544, -9.872], [-6.309, -3.67, -9.873], [-1.648, 4.521, -9.844], [-1.552, -0.834, -9.843], [-6.239, 1.759, -9.843], [-3.147, 1.815, -9.729], [-4.724, -0.91, -7.928], [-4.716, 4.546, -7.928], [-6.286, -3.638, -7.929], [-1.567, -0.894, -7.906], [-6.28, 1.803, -7.906], [-1.588, 4.536, -7.907], [-3.145, 1.816, -7.837], [-4.718, -2.724, -7.332], [-6.297, -0.008, -7.314], [-7.854, 2.722, -7.314], [-3.149, 5.457, -7.314], [-3.15, -0.012, -7.297], [-1.56, 2.725, -7.297], [-4.726, 2.734, -7.297], [-4.719, -2.724, -5.448], [-6.293, -0.002, -5.437], [-3.15, -0.006, -5.425], [-4.723, 2.73, -5.425], [0.002, 0.001, -5.437], [-1.567, 2.724, -5.425], [-3.148, 5.451, -5.437], [-6.286, -3.632, -4.752], [-1.575, 4.542, -4.752], [-4.723, -0.912, -4.752], [-6.292, 1.815, -4.752], [-1.572, -0.907, -4.752], [-3.146, 1.817, -4.754], [-4.721, 4.546, -4.752], [-6.291, -3.632, -2.798], [-1.573, 4.54, -2.798], [-4.718, -0.908, -2.798], [-6.291, 1.816, -2.798], [-1.573, -0.908, -2.798], [-3.145, 1.816, -2.798], [-4.718, 4.54, -2.798], [-4.718, -2.724, -2.226], [-6.291, 0.0, -2.226], [-3.145, 0.0, -2.226], [-4.718, 2.724, -2.226], [0.0, 0.0, -2.226], [-1.573, 2.724, -2.226], [-3.145, 5.448, -2.226], [-4.718, -2.724, -0.334], [-6.291, 0.0, -0.334], [-3.145, 0.0, -0.334], [-4.718, 2.724, -0.334], [0.0, 0.0, -0.334], [-1.573, 2.724, -0.334], [-3.145, 5.448, -0.334], [-6.291, -3.632, 0.334], [-1.573, 4.54, 0.334], [-4.718, -0.908, 0.334], [-6.291, 1.816, 0.334], [-1.573, -0.908, 0.334], [-3.145, 1.816, 0.334], [-4.718, 4.54, 0.334], [-6.291, -3.632, 2.3], [-1.573, 4.54, 2.3], [-4.718, -0.908, 2.3], [-6.291, 1.816, 2.3], [-1.573, -0.908, 2.3], [-3.145, 1.816, 2.3], [-4.718, 4.54, 2.3], [-4.718, -2.724, 2.872], [-6.291, 0.0, 2.872], [-3.145, 0.0, 2.872], [-4.718, 2.724, 2.872], [0.0, 0.0, 2.872], [-1.573, 2.724, 2.872], [-3.145, 5.448, 2.872], [-4.714, -2.722, 4.793], [-6.288, 0.0, 4.759], [-3.151, 0.002, 4.77], [-4.719, 2.724, 4.788], [-0.002, -0.001, 4.776], [-1.578, 2.726, 4.79], [-3.146, 5.446, 4.771], [-6.292, -3.635, 5.409], [-1.564, 4.557, 5.415], [-4.724, -0.892, 5.425], [-6.297, 1.804, 5.413], [-1.583, -0.91, 5.412], [-3.15, 1.806, 5.423], [-4.706, 4.542, 5.421], [-4.761, 2.697, 7.907], [-4.711, -2.689, 7.874], [-1.597, 2.778, 7.874], [-1.583, -0.919, 7.364], [-6.3, 1.794, 7.382], [-6.3, -3.63, 7.426], [-4.72, -0.891, 7.399], [-1.543, 4.571, 7.381], [-3.159, 1.802, 7.441], [-4.7, 4.538, 7.446], [-6.276, 0.005, 8.038], [-7.883, 2.67, 7.93], [-3.129, -0.056, 8.01], [-3.082, 5.479, 7.99], [-7.862, 2.715, 9.79], [-3.16, 1.764, 10.133], [-4.678, -0.924, 10.715], [-6.326, -3.653, 9.982], [-3.158, -0.043, 9.906], [-3.068, 5.42, 9.869], [-1.56, 4.547, 10.776], [-4.653, 4.572, 10.087], [-6.277, 0.034, 9.967], [-1.602, 2.767, 9.811], [-4.719, -2.71, 9.832], [-6.389, 1.877, 10.593], [-4.764, 2.714, 9.91], [-1.489, -0.943, 11.348], [-6.938, 2.307, 12.491], [-5.898, 0.138, 13.052], [-2.381, 3.178, 13.28], [-6.389, 4.661, 12.892], [-3.224, 0.683, 14.394], [-7.13, 2.24, 14.398], [-4.032, 5.075, 14.577], [-6.361, -1.991, 14.955], [-4.767, 2.645, 15.485], [-0.915, 1.111, 15.548], [-1.665, 5.469, 15.574], [-3.981, -1.396, 15.694], [-1.674, -1.022, 17.591], [-4.792, -3.712, 17.491], [-2.432, 3.102, 17.472], [-5.576, 0.408, 17.524], [-6.368, -1.892, 19.531], [-3.218, 0.844, 19.543], [-7.151, 2.2, 19.546], [-4.008, 4.9, 19.545], [-1.647, -0.984, 20.654], [-4.794, -3.707, 20.637], [-2.428, 3.102, 20.641], [-5.577, 0.381, 20.64], [-6.364, -1.888, 22.666], [-3.222, 0.833, 22.671], [-7.154, 2.199, 22.672], [-4.005, 4.921, 22.669], [-0.862, 1.292, 24.53], [-4.006, -1.44, 24.531], [-1.642, 5.374, 24.53], [-4.791, 2.65, 24.526], [-1.647, -0.982, 25.519], [-4.792, -3.714, 25.527], [-2.442, 3.108, 25.527], [-5.572, 0.385, 25.527], [-4.016, 4.939, 27.376], [-7.165, 2.182, 27.376], [-3.203, 0.834, 27.375], [-6.368, -1.888, 27.33]]}, "structure_relaxed_in_r2scan": {"lattice_angstrom": [[-1.573, 8.172, 0.0], [-6.291, -5.448, 0.0], [-1.694, 0.835, 45.058]], "species": ["Ge", "Ge", "Ge", "Ge", "Ge", "Ge", "Ge", "Ge", "Ca", "Ca", "Ca", "Ca", "Ca", "N", "N", "N", "N", "N", "N", "N", "Ga", "Ga", "Ga", "Ga", "Ga", "Ga", "Ga", "N", "N", "N", "N", "N", "N", "N", "Al", "Al", "Al", "Al", "Al", "Al", "Al", "N", "N", "N", "N", "N", "N", "N", "Ga", "Ga", "Ga", "Ga", "Ga", "Ga", "Ga", "N", "N", "N", "N", "N", "N", "N", "Al", "Al", "Al", "Al", "Al", "Al", "Al", "N", "N", "N", "N", "N", "N", "N", "Ga", "Ga", "Ga", "Ga", "Ga", "Ga", "Ga", "N", "N", "N", "N", "N", "N", "N", "Al", "Al", "Al", "Al", "Al", "Al", "Al", "N", "N", "N", "N", "N", "N", "N", "Ga", "Ga", "Ga", "Ga", "Ga", "Ga", "Ga", "Al", "Al", "Al", "N", "N", "N", "N", "N", "N", "N", "Al", "Al", "Al", "Al", "N", "Ga", "Ga", "Ga", "N", "N", "Ga", "Ga", "N", "N", "N", "Ga", "N", "Ca", "N", "Ca", "Ca", "Ca", "Ge", "Ge", "Ge", "Ge", "Ge", "Ge", "Ge", "Ge", "Ca", "Ca", "Ca", "Ca", "Ge", "Ge", "Ge", "Ge", "Ge", "Ge", "Ge", "Ge", "Ca", "Ca", "Ca", "Ca", "Ge", "Ge", "Ge", "Ge", "Ge", "Ge", "Ge", "Ge", "Ca", "Ca", "Ca", "Ca"], "cartesian_positions_angstrom": [[-3.146, 1.777, -15.469], [-7.077, 3.09, -15.424], [-3.894, 5.908, -15.42], [-6.346, -0.918, -15.444], [-4.72, -2.719, -14.524], [-5.468, 1.311, -14.336], [-1.535, 0.061, -14.326], [-2.404, 4.081, -14.334], [-3.15, 1.816, -12.389], [-1.572, 6.358, -12.388], [-3.1, -1.663, -12.257], [-6.185, 3.516, -12.264], [-6.444, -1.85, -12.258], [-4.718, -2.724, -10.652], [-6.358, -0.055, -10.604], [-7.783, 2.692, -10.604], [-3.159, 5.533, -10.605], [-4.679, 2.722, -10.552], [-3.164, 0.035, -10.552], [-1.595, 2.691, -10.552], [-4.745, -0.879, -9.871], [-4.68, 4.548, -9.872], [-6.302, -3.67, -9.872], [-1.65, 4.525, -9.856], [-1.548, -0.834, -9.856], [-6.239, 1.757, -9.856], [-3.145, 1.816, -9.735], [-4.725, -0.91, -7.909], [-4.716, 4.547, -7.909], [-6.285, -3.637, -7.909], [-1.567, -0.893, -7.894], [-6.28, 1.803, -7.894], [-1.59, 4.537, -7.894], [-3.146, 1.816, -7.828], [-4.718, -2.724, -7.33], [-6.299, -0.008, -7.318], [-7.853, 2.721, -7.318], [-3.149, 5.458, -7.318], [-3.149, -0.011, -7.302], [-1.561, 2.726, -7.302], [-4.726, 2.732, -7.302], [-4.718, -2.724, -5.437], [-6.293, -0.003, -5.429], [-3.148, -0.006, -5.419], [-4.721, 2.729, -5.418], [0.003, -0.001, -5.429], [-1.566, 2.724, -5.419], [-3.147, 5.451, -5.429], [-6.286, -3.634, -4.754], [-1.575, 4.541, -4.754], [-4.722, -0.912, -4.754], [-6.291, 1.814, -4.754], [-1.571, -0.907, -4.754], [-3.145, 1.816, -4.756], [-4.719, 4.545, -4.754], [-6.291, -3.632, -2.798], [-1.573, 4.54, -2.798], [-4.718, -0.908, -2.798], [-6.291, 1.816, -2.798], [-1.573, -0.908, -2.798], [-3.145, 1.816, -2.798], [-4.718, 4.54, -2.798], [-4.718, -2.724, -2.226], [-6.291, 0.0, -2.226], [-3.145, 0.0, -2.226], [-4.718, 2.724, -2.226], [0.0, 0.0, -2.226], [-1.573, 2.724, -2.226], [-3.145, 5.448, -2.226], [-4.718, -2.724, -0.334], [-6.291, 0.0, -0.334], [-3.145, 0.0, -0.334], [-4.718, 2.724, -0.334], [0.0, 0.0, -0.334], [-1.573, 2.724, -0.334], [-3.145, 5.448, -0.334], [-6.291, -3.632, 0.334], [-1.573, 4.54, 0.334], [-4.718, -0.908, 0.334], [-6.291, 1.816, 0.334], [-1.573, -0.908, 0.334], [-3.145, 1.816, 0.334], [-4.718, 4.54, 0.334], [-6.291, -3.632, 2.3], [-1.573, 4.54, 2.3], [-4.718, -0.908, 2.3], [-6.291, 1.816, 2.3], [-1.573, -0.908, 2.3], [-3.145, 1.816, 2.3], [-4.718, 4.54, 2.3], [-4.718, -2.724, 2.872], [-6.291, 0.0, 2.872], [-3.145, 0.0, 2.872], [-4.718, 2.724, 2.872], [0.0, 0.0, 2.872], [-1.573, 2.724, 2.872], [-3.145, 5.448, 2.872], [-4.711, -2.722, 4.777], [-6.285, 0.0, 4.747], [-3.152, -0.001, 4.749], [-4.72, 2.727, 4.762], [0.001, 0.0, 4.762], [-1.574, 2.73, 4.763], [-3.142, 5.443, 4.758], [-6.295, -3.631, 5.425], [-1.558, 4.555, 5.435], [-4.721, -0.893, 5.446], [-6.289, 1.804, 5.429], [-1.585, -0.91, 5.42], [-3.148, 1.808, 5.424], [-4.704, 4.536, 5.441], [-4.727, 2.667, 7.953], [-4.71, -2.692, 7.9], [-1.624, 2.769, 7.924], [-1.586, -0.912, 7.349], [-6.294, 1.792, 7.377], [-6.303, -3.627, 7.403], [-4.717, -0.892, 7.401], [-1.544, 4.57, 7.383], [-3.152, 1.812, 7.369], [-4.696, 4.533, 7.433], [-6.273, 0.003, 8.076], [-7.882, 2.672, 7.93], [-3.128, -0.005, 8.036], [-3.08, 5.49, 8.006], [-7.859, 2.71, 9.773], [-3.142, 1.754, 10.588], [-4.626, -0.942, 10.717], [-6.346, -3.657, 9.989], [-3.174, 0.002, 9.869], [-3.07, 5.421, 9.873], [-1.545, 4.531, 10.784], [-4.638, 4.529, 10.058], [-6.265, 0.042, 9.995], [-1.613, 2.764, 9.81], [-4.712, -2.742, 9.832], [-6.365, 1.908, 10.578], [-4.74, 2.683, 9.877], [-1.526, -0.893, 11.283], [-6.868, 2.41, 12.512], [-5.85, 0.19, 13.021], [-2.482, 3.12, 13.297], [-6.4, 4.801, 12.908], [-3.313, 0.718, 14.726], [-7.154, 2.307, 14.384], [-4.088, 4.998, 14.787], [-6.438, -1.941, 15.025], [-4.888, 2.624, 15.708], [-0.927, 1.133, 15.688], [-1.69, 5.527, 15.646], [-4.058, -1.457, 15.907], [-1.712, -1.004, 17.723], [-4.86, -3.735, 17.667], [-2.498, 3.115, 17.584], [-5.629, 0.386, 17.678], [-6.441, -1.924, 19.698], [-3.264, 0.832, 19.707], [-7.21, 2.167, 19.726], [-4.053, 4.878, 19.704], [-1.708, -1.008, 20.819], [-4.846, -3.729, 20.804], [-2.489, 3.082, 20.82], [-5.629, 0.352, 20.802], [-6.417, -1.917, 22.832], [-3.274, 0.807, 22.84], [-7.204, 2.168, 22.843], [-4.06, 4.892, 22.839], [-0.908, 1.278, 24.711], [-4.056, -1.452, 24.716], [-1.688, 5.36, 24.713], [-4.84, 2.635, 24.724], [-1.699, -1.01, 25.707], [-4.845, -3.742, 25.727], [-2.49, 3.08, 25.723], [-5.626, 0.35, 25.732], [-4.063, 4.918, 27.56], [-7.218, 2.156, 27.562], [-3.244, 0.804, 27.564], [-6.416, -1.92, 27.52]]}}], "notes_on_the_results": {"notes": ["the search could add or remove atoms at the chemical potentials given, as if from a reservoir, and the interface energy includes what that gained; had the two crystals been their only source, with pure elements left over or the alloy's proportions shifted, the same cells would give 1.73 J/m², or less if those elements reacted in turn"]}, "run_times": ["structure search with the learned potential PET-MAD, 2 runs (178 to 179 atoms): 624 to 647 s each on 16 vCPUs (Intel Xeon).", "r²SCAN relaxation in our DFT code, 2 runs (178 to 179 atoms): 329 to 729 s each on 16 vCPUs (Intel Xeon).", "r²SCAN single point in our DFT code (178 atoms): 627 s on 16 vCPUs (AMD EPYC).", "r²SCAN single point in our DFT code (179 atoms): 290 s on 16 vCPUs (AMD EPYC)."]}